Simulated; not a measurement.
{"formula": "Zr2RhPd5", "space_group": "Pbam", "property": "plasma frequency and Fermi velocity", "method": {"name": "r²SCAN", "program": "The DFT code and BoltzTraP2 26.3.1", "known_error": "In our tests on 28 metals, its plasma frequencies missed the measured ones by 13% in the median and were mostly too high, most of all in the magnets Fe and FeSn, at 1.7 and 2.6 times the measured."}, "notes": ["BoltzTraP2 interpolated the bands from 924 irreducible k-points. The sums over the Fermi surface are at 300 K, without spin–orbit coupling. The plasma frequency is Drude's, unscreened. All electrons are taken to have one mean free path λ, which isn't calculated. Correlations that make electrons heavier are left out."], "values": {"plasma_frequency_eV": 3.6, "rms_fermi_velocity_1e5_m_per_s": 4.47, "resistivity_times_mean_free_path_1e-16_ohm_m2": 20.8, "lowest_plasma_frequency_eV": 3.45, "highest_plasma_frequency_eV": 3.82, "resistivity_times_mean_free_path_along_best_axis_1e-16_ohm_m2": 18.8, "resistivity_times_mean_free_path_along_worst_axis_1e-16_ohm_m2": 22.1}, "structure": {"cell": {"a": 5.666, "b": 11.325, "c": 3.95}, "sites": [["Zr", "4g", 0.2351, 0.1201, 0], ["Rh", "2b", 0, 0, 0.5], ["Pd", "2d", 0, 0.5, 0.5], ["Pd", "4g", 0.2423, 0.3734, 0], ["Pd", "4h", 0.0114, 0.7496, 0.5]], "relaxed_in": "r²SCAN", "starting_structure": "a calculated one from the Alexandria database"}, "ground_state": {"method": "r²SCAN", "program": "dft", "energy_above_hull_meV_per_atom": 0, "magnetic_order": "none"}, "notes_on_the_results": {"notes": ["The plasma frequency is 3.82 eV along a, 3.52 along c and 3.45 along b, with a root mean square of 3.60. On their own k-mesh, these sums have 0.39 states per eV and atom at the Fermi level.", "The resistivity times λ is 18.8 × 10⁻¹⁶ Ω m² along a, 21.7 along c and 22.1 along b, with a harmonic mean of 20.8."]}, "run_times": {"this_property": ["r²SCAN single point with band energies, 8 runs (16 atoms, 180 k-points): from 16 s (bands at 64 k-points) to 52 s (bands at 320 k-points) on 16 vCPUs, summing to 4.5 min.", "BoltzTraP2, band interpolation and Boltzmann transport, 4 runs (16 atoms, 8 bands): from 7 s (64 irreducible k-points) to 14 s (924 irreducible k-points) on 4 vCPUs (AMD EPYC), summing to 39 s.", "Together these used 75 vCPU-minutes."]}}